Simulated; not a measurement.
{"formula": "Y3Ni7P4", "space_group": "C2/m", "property": "magnetic ground state among collinear orders", "method": {"name": "r²SCAN", "program": "dft", "known_error": "On metals of V to Ni other than oxides and halides in our tests, it told rightly whether a magnet has a net moment or is an antiferromagnet in 82 of 96, made strong magnets' net moments 14% too large on average, and gave moments to 13 of 22 that have no magnetic order. Its competing phases and elements may have used any of our builds. Put on one zero, their energies agreed within 0.13 meV per atom in nine of ten, but about one magnetic run in fifty ended in another state."}, "notes": ["The moments are spins alone, and a site's is that within a sphere whose radius is about 0.4 of its atom's shortest bond.", "A label such as Ni2 counts that element's sites, in the structure's order.", "Plain r²SCAN's moments in the antiferromagnetic metals that we tested were about right where the measured ones are large, but 1 to 2 μB too high where those are about 2 μB or less. Plain r²SCAN also gives moments, small or large, to many metals that have no magnetic order."], "caution": "Some of these results are doubtful; see the notes after them.", "values": {"magnetic_order": "antiferromagnetic", "kind_of_order_is_decided_in_this_method": false, "net_moment_μB_per_formula_unit": 0.0, "site_moments_μB": {"Ni2": [0.43, -0.43], "Ni3": [0.04, -0.04], "Ni4": [0.22, -0.22], "P2": [0.04, -0.04]}, "list_of_orders": [{"order": "the ground state's order (spins opposed in all of the Ni4–Ni4 pairs at 4.00 Å and all at 4.89 Å)", "energy_meV_per_magnetic_atom": -2.8}, {"order": "parallel spins", "energy_meV_per_magnetic_atom": 0}, {"order": "spins opposed in none of the Ni4–Ni4 pairs at 4.00 Å and all at 4.89 Å", "energy_meV_per_magnetic_atom": 0.0}, {"order": "spins opposed in all of the Ni4–Ni4 pairs at 4.00 Å and none at 4.89 Å", "energy_meV_per_magnetic_atom": 1.3}]}, "structure": {"cell": {"a": 14.489, "b": 3.78, "c": 8.885, "beta": 126.55}, "sites": [["Y", "2a", 0, 0, 0], ["Y", "4i", 0.3206, 0, 0.3237], ["Ni", "2c", 0, 0, 0.5], ["Ni", "4i", 0.1656, 0, 0.421], ["Ni", "4i", 0.3088, 0, 0.9784], ["Ni", "4i", 0.492, 0, 0.7172], ["P", "4i", 0.1089, 0, 0.8238], ["P", "4i", 0.339, 0, 0.7269]], "relaxed_in": "r²SCAN", "starting_structure": "a calculated one from the Alexandria database"}, "ground_state": {"method": "r²SCAN", "program": "dft", "energy_above_hull_meV_per_atom": 74}, "notes_on_the_results": {"notes": ["By their coarse meshes of k-points, the list's energies can be several meV off.", "The magnetic order is undecided, since the lowest states are too close to rank with confidence. One of them has a net moment of 1.6 μB per formula unit, and the values are for another. Spins are parallel out to 3.80 Å, and opposed in all of the Ni4–Ni4 pairs at 4.00 Å and in all at 4.89 Å. The spins form alternating (1 0 −1) layers, 4.4 Å apart. DFT often gives a metal weak moments that the real one lacks, so this one's may not be real.", "This is the lowest state found from 26 collinear starts. The list's distances and energies, per magnetic atom, are from rougher runs with fewer k-points, on the structure relaxed from parallel spins. With the two compared states relaxed and with the full k-points, this state lies 2.4 meV per magnetic atom below parallel spins. The list leaves out the state without moments, which lies at +7.8. The atoms that count as magnetic here are 4/7 of the Ni."]}}